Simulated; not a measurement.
{"formula": "C12H15NO4", "space_group": "P-1", "property": "band gap", "method": {"name": "HSE06, without phonons or spin–orbit coupling, but for the values that name the coupling", "program": "dft", "known_error": ""}, "notes": ["Coordinates of k are in the reciprocal axes of the conventional cell."], "values": {"band_gap_eV": 2.35, "gap_type": "indirect", "valence_top_at": "Γ", "conduction_bottom_at": "zone-boundary point k = (0.5, −0.5, 0)", "least_direct_gap_eV": 2.4, "least_direct_gap_at": "Γ", "band_gap_with_spin_orbit_eV": 2.35}, "structure": {"cell": {"a": 6.493, "b": 9.259, "c": 9.523, "alpha": 107.45, "beta": 91.68, "gamma": 96.9}, "sites": [["C", "2i", 0.0162, 0.0238, 0.2883], ["C", "2i", 0.2197, 0.0094, 0.7167], ["C", "2i", 0.2468, 0.451, 0.0343], ["C", "2i", 0.2538, 0.3012, 0.9366], ["C", "2i", 0.2572, 0.5795, 0.9816], ["C", "2i", 0.2567, 0.1619, 0.9865], ["C", "2i", 0.2635, 0.2858, 0.7873], ["C", "2i", 0.2668, 0.5563, 0.8308], ["C", "2i", 0.2675, 0.4126, 0.7328], ["C", "2i", 0.269, 0.389, 0.5713], ["C", "2i", 0.3083, 0.8893, 0.5971], ["C", "2i", 0.3228, 0.0283, 0.8675], ["H", "2i", 0.0613, 0.13, 0.2629], ["H", "2i", 0.081, 0.9324, 0.2084], ["H", "2i", 0.0835, 0.037, 0.3985], ["H", "2i", 0.1025, 0.1307, 0.0206], ["H", "2i", 0.1257, 0.3185, 0.5151], ["H", "2i", 0.2538, 0.7139, 0.1704], ["H", "2i", 0.2433, 0.8822, 0.4879], ["H", "2i", 0.2692, 0.6547, 0.7915], ["H", "2i", 0.2692, 0.7771, 0.6122], ["H", "2i", 0.2809, 0.4968, 0.5463], ["H", "2i", 0.2839, 0.9233, 0.897], ["H", "2i", 0.3608, 0.1889, 0.0857], ["H", "2i", 0.3967, 0.3275, 0.5246], ["H", "2i", 0.4772, 0.9153, 0.6001], ["H", "2i", 0.4912, 0.0457, 0.8606], ["O", "2i", 0.1822, 0.3678, 0.2357], ["O", "2i", 0.243, 0.6109, 0.2734], ["O", "2i", 0.2529, 0.7221, 0.068], ["O", "2i", 0.2741, 0.1512, 0.6811], ["N", "2i", 0.2236, 0.4757, 0.1872]], "relaxed_in": "r²SCAN+rVV10", "starting_structure": "a measured one from the Crystallography Open Database"}, "ground_state": {"method": "r²SCAN+rVV10", "program": "dft", "energy_above_hull_meV_per_atom": 257, "band_gap_eV": 1.6, "magnetic_order": "none"}, "notes_on_the_results": {"notes": ["Spin–orbit coupling doesn't change the gap in r²SCAN on this structure, and so is taken not to change HSE06's.", "The remaining notes are on the crystal's structure and ground state.", "Its volume ends 6% smaller than in the measured structure from which it began. The calculation leaves out thermal and zero-point expansion."]}, "run_times": {"this_property": ["HSE06 single point with band energies (64 atoms, 24 k-points, bands at 4 k-points): 32 s on 32 vCPUs (Intel Xeon).", "r²SCAN single point, 2 runs (64 atoms): 9 s (72 k-points) and 11 s (24 k-points) on 16 vCPUs.", "r²SCAN single point with band energies, 2 runs (64 atoms, 24 k-points): 12 s (bands at 29 k-points) and 17 s (bands at 84 k-points) on 16 vCPUs (AMD EPYC).", "r²SCAN+SOC single point with band energies (64 atoms, 24 k-points, with a search for the band edges over many further k-points): 39 s on 16 vCPUs (Intel Xeon).", "Together these used 41 vCPU-minutes.", "Of these, the runs added for a study of the band edges with spin–orbit coupling (methods run: r²SCAN, r²SCAN+SOC) used 23 vCPU-minutes.", "A calculation may also rest on runs that weren't added for it."]}}